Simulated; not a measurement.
{"formula": "Zn4V2O9", "space_group": "P2_1", "property": "pair of antisites", "of": {"defect": "V and Zn on each other's sites", "charge": 0}, "method": {"name": "r²SCAN supercell, relaxed in a fixed cell", "program": "dft", "known_error": "It wasn't checked against measurement; in our tests larger cells changed it by up to 0.52 eV, and may change it by more where the two atoms aren't neighbours or leave their sites."}, "notes": ["Two nearby atoms of unlike elements, from among V and Zn, were exchanged in a supercell of 120 atoms that repeats every 10.4 Å, and all atoms were relaxed in the fixed cell.", "Only the neutral defect was calculated, though in a crystal with a gap a charged one may cost less.", "An element's sites are numbered in the order in which the structure lists them.", "The remaining notes are on the crystal's structure and ground state.", "In our tests on thirteen oxides of pentavalent V, the gap in r²SCAN was from 13% narrower than the measured one to 30% wider, and more often wider."], "structure": {"cell": {"a": 9.668, "b": 8.135, "c": 10.326, "beta": 117.27}, "sites": [["Zn", "2a", 0.0635, 0, 0.2366], ["Zn", "2a", 0.0664, 0.3882, 0.2273], ["Zn", "2a", 0.1936, 0.7517, 0.0823], ["Zn", "2a", 0.2518, 0.0068, 0.7402], ["Zn", "2a", 0.2607, 0.3816, 0.7376], ["Zn", "2a", 0.285, 0.7031, 0.3885], ["Zn", "2a", 0.3976, 0.4536, 0.2069], ["Zn", "2a", 0.4403, 0.0301, 0.2824], ["V", "2a", 0.0425, 0.7037, 0.5565], ["V", "2a", 0.144, 0.1748, 0.0035], ["V", "2a", 0.3598, 0.1894, 0.5202], ["V", "2a", 0.4678, 0.6776, 0.9696], ["O", "2a", 0.0115, 0.1824, 0.0794], ["O", "2a", 0.0581, 0.878, 0.6616], ["O", "2a", 0.0796, 0.5307, 0.6683], ["O", "2a", 0.0716, 0.3144, 0.8707], ["O", "2a", 0.131, 0.1964, 0.6013], ["O", "2a", 0.1377, 0.9768, 0.9455], ["O", "2a", 0.1848, 0.718, 0.5096], ["O", "2a", 0.1863, 0.1892, 0.3658], ["O", "2a", 0.2214, 0.5411, 0.2342], ["O", "2a", 0.2591, 0.8911, 0.2555], ["O", "2a", 0.3205, 0.2277, 0.1486], ["O", "2a", 0.3456, 0.195, 0.8852], ["O", "2a", 0.3461, 0.6294, 0.0454], ["O", "2a", 0.3825, 0.3713, 0.6076], ["O", "2a", 0.3972, 0.0253, 0.6404], ["O", "2a", 0.4154, 0.8555, 0.878], ["O", "2a", 0.4482, 0.5263, 0.8454], ["O", "2a", 0.4987, 0.1765, 0.4597]], "relaxed_in": "r²SCAN", "starting_structure": "a measured one from the Crystallography Open Database"}, "values": {"energy_to_exchange_two_nearby_atoms_eV": 1.98}, "ground_state": {"method": "r²SCAN", "program": "dft", "energy_above_hull_meV_per_atom": 8, "magnetic_order": "none"}, "notes_on_the_results": {"notes": ["The cheapest pair is V2–Zn3 (3.03 Å), whose exchange takes 1.98 eV.", "The mean distance to the atoms that were nearest to each site goes from 1.72 to 2.09 Å with Zn on V2's site (4 O, which end at 1.85 to 2.61 Å) and from 1.97 to 1.87 Å with V on Zn3's site (3 O, which end at 1.65 to 2.20 Å). Those atoms are each site's nearest before the swap, and needn't be so afterwards. The distances that shorten by 0.4 Å or more, to under 3.6 Å, are 1 O–V from 2.86 to 1.80 Å, 1 O–V from 2.25 to 1.85 Å, 1 O–Zn from 3.37 to 2.01 Å, 2 O–Zn from 2.78 to 2.15 Å, 1 V–Zn from 3.63 to 3.20 Å, 2 Zn–Zn from 3.55 to 2.90 Å and 12 more, which may include new bonds. In all, 1 Zn and 2 O move by 0.8 to 1.0 Å.", "The crystal's gap in r²SCAN is 2.72 eV, and the swap leaves 2.0 empty states in it, about 2.2 eV above the valence band. Further empty levels lie down to about 0.1 eV under the conduction band, and its filled levels lie up to about 0.2 eV above the valence band.", "A learned potential (PET-OMat) gave DFT its first guesses. It also pushed the atoms around this pair to look for other minima, and the lowest that it reached in that way led DFT to a higher form. Also relaxed: V2–Zn6 (4.27 Å) from its first guess, 0.13 eV higher; V2–Zn5 (3.80 Å), 0.36 eV higher; V2–Zn8 (3.21 Å), 0.36 eV higher; V2–Zn2 (3.29 Å), 0.37 eV higher; V2–Zn7 (3.29 Å), 0.40 eV higher; V3–Zn2 (3.46 Å), 0.46 eV higher; V3–Zn7 (3.33 Å), 0.48 eV higher; V3–Zn1 (3.39 Å), 0.61 eV higher; V1–Zn6 (3.50 Å), 0.70 eV higher; V2–Zn3 (3.03 Å) from a pushed guess, 0.76 eV higher; V1–Zn2 (3.24 Å), 0.77 eV higher; V2–Zn4 (3.60 Å) from a pushed guess, 0.79 eV higher; and 7 more. Further pairs were relaxed only with that potential, which puts V3–Zn8 (3.17 Å), V1–Zn5 (3.35 Å), V4–Zn6 (5.43 Å) and 7 more higher, though it can misrank them, but can't rule out V2–Zn1 (3.55 Å), V4–Zn8 (3.33 Å), V1–Zn4 (3.20 Å) and 12 more."]}, "run_times": {"this_property": ["The learned potential PET-OMat, relaxations of a supercell with an antisite pair (120 atoms, 42 defect positions): 8.9 min on 16 vCPUs (Intel Xeon).", "r²SCAN relaxation in a fixed cell, 21 runs (120 atoms, 4 k-points): from 64 s (8 steps) to 2.1 min (14 steps) on 16 vCPUs (AMD EPYC), summing to 30 min.", "r²SCAN single point, 43 runs: from 35 s (60 atoms, 24 k-points) to 95 s (120 atoms, 4 k-points, spin-polarised) on 16 vCPUs (AMD EPYC), summing to 42 min.", "r²SCAN single point (60 atoms, 8 k-points): 36 s on 4 vCPUs (AMD EPYC).", "Together these used 22 vCPU-hours.", "Its runs, timed or not, include those on the perfect crystal."]}}